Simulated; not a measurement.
{"layers_of": "NH", "formula": "HN", "series": "Only the coverage changes.", "face": "C54-TiSi₂(111)", "about": "Part of a network of reactions for the thermal atomic layer deposition of TiSi2 on itself. The slab was cut from the crystal at rev-vdW-DF2's lattice (a = 4.805, b = 8.267, c = 8.541 Å), and is 6.9 Å thick, with its lowest 42% of atoms held and Si outermost. In rev-vdW-DF2 it had the lowest surface energy of 26 endings of 9 low-index faces that aren't polar, each in its smallest cell, at chemical potentials midway between those of the film's equilibria with its two neighbouring solids. In rev-vdW-DF2's tests of this slab with Cl, CO and an adatom, a finer k-mesh than the energies' moved an energy of adsorption by up to 0.01 eV (1.1%), a wider cell (where the site was the same) by 0.006 eV (0.5%), and more held layers by 0.04 eV (3.5%), where the percentages are of those energies' mean size. The film is taken to be this form of the crystal, though it may grow in another, or be amorphous.", "method": "Plane-wave PAW DFT in our DFT code. rev-vdW-DF2 made the structures and vibrations, from starts that learned potentials proposed, and r²SCAN+rVV10, optB88-vdW and RPBE are single points on those structures. optB88-vdW is close kin to rev-vdW-DF2, so their agreement shows little. RPBE has no dispersion, so it binds large fragments too weakly, to the slab and to each other. A star marks what is adsorbed. Energies are electronic, with no zero-point energy unless they say so. PET-MAD ran with D3 dispersion. The slab is Ti24Si48, with its lowest 30 atoms held, in a cell of 1.36 nm² by 22.5 Å, with a dipole correction. Its k-mesh is 2×2 shifted for structures and 3×3 for energies, which are extrapolated from a Gaussian smearing of 0.2 eV. Each energy had a search for lower electronic states. rev-vdW-DF2's also tested for a magnet, and the other methods have spin only where it found one. Each layer is the lowest that was found with every copy whole and touching the slab, and with no atom of the slab over about 1.8 Å from its site. It has to repeat with the cell, so an order that doesn't fit is missed. Copies may not come within bonding distance, of about 1.25 single bonds, except by metal, Si or B atoms, or as bare P. Nothing here tests a layer against breaking up, or against a compound of the film.", "known_errors": ["Against 9 binding energies of H, O and small molecules on Ru, Rh and Ir, derived from measurements, the mean absolute error was 0.33 eV (29% of the mean size) in rev-vdW-DF2, 0.49 (43%) in r²SCAN+rVV10, 0.33 (29%) in optB88-vdW and 0.29 (25%) in RPBE. In rev-vdW-DF2, all of them were too strong. RPBE's error is mostly that of NH₃ and two alkanes, which it binds too weakly or not at all. In rev-vdW-DF2, 7 differences between them of over 0.2 eV (0.61 on average) were 25% off, and 100% had the right sign. So rev-vdW-DF2 missed our pass mark (0.2 eV and 25%, with differences under 50% off and 85% right in sign). Trends between faces are barely tested. No measured case had a halogen, a precursor or a large ligand, or was on Mo or a compound.", "Against the 7 densest layers seen in vacuum on Ru and Rh, the mean absolute error was 0.10 of a layer (17% of the mean size) in rev-vdW-DF2, 0.14 (23%) in r²SCAN+rVV10, 0.10 (17%) in optB88-vdW and 0.08 (14%) in RPBE. Ours end where one more molecule binds by under 30 kT, partly at assumed temperatures, and Cl's and Br's were 56% and 31% too dense in rev-vdW-DF2, though slow sticking may limit the measured ones. Against 2 measured falls of binding with coverage on Ru, the mean absolute error was 0.18 eV (41% of the mean size) in rev-vdW-DF2, 0.15 (34%) in r²SCAN+rVV10, 0.18 (40%) in optB88-vdW and 0.07 (16%) in RPBE. So rev-vdW-DF2 met our pass mark (20% in the layers, and 0.2 eV and 50% in the falls). No measured case was of a large ligand, or on Mo or a compound.", "For 42 random fragments and faces, a search twice as long from another seed differed by 0.010 eV a copy on average over 216 counts (4% of their mean change with coverage), and 0.24 at worst, where no atom of the slab had moved by over 0.8 Å. Where one had, it was 0.037 eV a copy on average over 69 counts (11% of their mean change with coverage), and 0.23 at worst.", "In 54 random cases with no spin in the narrower cells, VASP's r²SCAN+rVV10 gave the changes in a copy's mean energy with coverage within 0.011 eV of this program's on average (2.4% of their mean size), and 0.05 eV at worst."], "search": "At each count the learned potential PET-MAD began 48 to 112 relaxations, of ordered and random arrangements and of changes to the lowest. Another learned potential also ranked the lowest, with short anneals. DFT relaxed up to 5 of each count, and a lower one may exist.", "reaction": "NH3(g) → NH* + H2(g)", "how_to_read": "A further copy's energy is the mean for those added since the row before. Structures have z from the clean slab's highest atom. Distances between copies leave out H. Only the last listed copy vibrates, with everything else still, and it needn't be a typical one.", "clean_face_in_rev-vdW-DF2": {"sides_Å": [[11.89, 0.0], [-3.26, 11.46]], "repeats_of_its_smallest_cell": 6, "work_function_eV": 4.68, "highest_atoms_Å": "Si 5.89 2.70 -2.36; Si -0.05 2.70 -2.36; Si 8.77 6.52 -2.36; Si 2.82 6.52 -2.36; Si 5.70 10.34 -2.36; Si -0.24 10.34 -2.36; Ti 1.99 1.18 -1.77; Ti 7.94 1.18 -1.77; Ti 4.87 5.00 -1.77; Ti -1.08 5.00 -1.77; Ti 1.80 8.82 -1.77; Ti 7.74 8.82 -1.77; Ti 4.92 0.45 -1.00; Ti 10.87 0.45 -1.00; Ti 7.80 4.27 -1.00; Ti 1.86 4.27 -1.00; Ti 4.73 8.09 -1.00; Ti -1.21 8.09 -1.00; Si 3.81 2.75 -0.64; Si 9.75 2.75 -0.64; Si 6.68 6.57 -0.64; Si 0.74 6.57 -0.64; Si 3.61 10.39 -0.64; Si -2.33 10.39 -0.64; Si 6.14 2.61 0.00; Si 0.20 2.61 0.00; Si 9.02 6.43 0.00; Si 3.07 6.43 0.00; Si 5.95 10.25 0.00; Si 0.01 10.25 0.00"}, "layers": [{"copies": 1, "per_nm²": 0.7, "each_further_copy_eV": {"rev-vdW-DF2": -0.49, "r²SCAN+rVV10": -0.44, "optB88-vdW": -0.54, "RPBE": 0.02, "range": "0.56 eV, 150% of their mean size (0.10 eV without RPBE)", "signs": "too near zero to tell"}, "in_rev-vdW-DF2": {"copies_by_their_bonds": {"N to 2 Si and 1 Ti": 1}, "bonds_to_the_slab_Å": {"N–Si": "1.78 to 1.84", "N–Ti": "2.17"}, "mean_bader_charge_e": -1.49, "work_function_eV": 4.43, "largest_move_of_a_slab_atom_Å": 0.39, "the_last_copy's_wavenumbers_cm-1": "321 486 580 622 901 3422", "structure_Å": "N 10.84 1.93 0.60; H 10.57 1.79 1.57"}}, {"copies": 3, "per_nm²": 2.2, "mean_of_all_copies_eV": {"rev-vdW-DF2": -0.54, "r²SCAN+rVV10": -0.51, "optB88-vdW": -0.6, "RPBE": -0.05}, "in_rev-vdW-DF2": {"copies_by_their_bonds": {"N to 2 Si and 1 Ti": 2, "N to 1 Si and 1 Ti": 1}, "bonds_to_the_slab_Å": {"N–Si": "1.71 to 1.86", "N–Ti": "2.01 to 2.18"}, "to_the_nearest_other_copy_Å": "2.87 to 3.75", "mean_bader_charge_e": -1.41, "work_function_eV": 4.12, "largest_move_of_a_slab_atom_Å": 0.95, "the_last_copy_is_bonded": "N to 2 Si and 1 Ti", "the_last_copy's_wavenumbers_cm-1": "342 503 553 601 956 3412", "structure_Å": "N 7.23 11.13 0.90; H 6.77 11.65 1.65; N -1.25 9.61 0.56; H -1.58 9.50 1.52; N 4.89 9.50 0.58; H 4.54 9.29 1.51"}}, {"copies": 6, "per_nm²": 4.4, "mean_of_all_copies_eV": {"rev-vdW-DF2": -0.5, "r²SCAN+rVV10": -0.47, "optB88-vdW": -0.56, "RPBE": 0.02}, "in_rev-vdW-DF2": {"copies_by_their_bonds": {"N to 2 Si and 1 Ti": 3, "N to 2 Si and 2 Ti": 2, "N to 1 Si and 1 Ti": 1}, "bonds_to_the_slab_Å": {"N–Si": "1.71 to 1.90", "N–Ti": "2.01 to 2.34"}, "to_the_nearest_other_copy_Å": "2.69 to 3.81", "mean_bader_charge_e": -1.45, "work_function_eV": 3.68, "largest_move_of_a_slab_atom_Å": 0.94, "the_last_copy_is_bonded": "N to 2 Si and 1 Ti", "the_last_copy's_wavenumbers_cm-1": "389 499 539 574 951 3403", "structure_Å": "N 7.20 11.14 0.90; H 6.76 11.67 1.66; N 1.83 5.83 0.55; H 1.47 5.58 1.48; N 6.96 0.57 0.12; H 7.34 0.37 1.06; N 4.00 4.30 0.14; H 4.55 4.04 0.97; N -1.23 9.58 0.54; H -1.56 9.45 1.50; N 4.85 9.51 0.54; H 4.47 9.23 1.45"}}, {"copies": 9, "per_nm²": 6.6, "mean_of_all_copies_eV": {"rev-vdW-DF2": -0.49, "r²SCAN+rVV10": -0.49, "optB88-vdW": -0.55, "RPBE": 0.04}, "in_rev-vdW-DF2": {"copies_by_their_bonds": {"N to 2 Si and 1 Ti": 4, "N to 2 Si and 2 Ti": 4, "N to 1 Si and 1 Ti": 1}, "bonds_to_the_slab_Å": {"N–Si": "1.69 to 1.98", "N–Ti": "2.04 to 2.52"}, "to_the_nearest_other_copy_Å": "2.65 to 2.98", "mean_bader_charge_e": -1.47, "work_function_eV": 3.31, "largest_move_of_a_slab_atom_Å": 0.72, "the_last_copy_is_bonded": "N to 2 Si and 2 Ti", "the_last_copy's_wavenumbers_cm-1": "312 391 562 597 975 3370", "structure_Å": "N -1.32 9.71 0.53; H -1.71 9.59 1.46; N 7.22 11.07 0.93; H 6.95 11.58 1.77; N 6.98 8.16 0.20; H 7.57 7.91 1.00; N 4.05 4.26 0.16; H 4.61 3.98 0.98; N 1.82 5.76 0.50; H 1.44 5.46 1.39; N 6.92 0.59 0.09; H 7.30 0.33 1.00; N 4.68 9.58 0.52; H 4.33 9.29 1.43; N 7.86 5.65 0.53; H 7.55 5.45 1.48; N 0.87 8.28 0.13; H 1.35 7.94 0.97"}}, {"copies": 12, "per_nm²": 8.8, "mean_of_all_copies_eV": {"rev-vdW-DF2": -0.49, "r²SCAN+rVV10": -0.47, "optB88-vdW": -0.58, "RPBE": 0.01}, "in_rev-vdW-DF2": {"copies_by_their_bonds": {"N to 2 Si and 1 Ti": 6, "N to 1 Si and 2 Ti": 2, "N to 2 Si": 2, "N to 1 Si and 1 Ti": 1, "N to 1 Si and 3 Ti": 1}, "bonds_to_the_slab_Å": {"N–Si": "1.69 to 1.86", "N–Ti": "2.05 to 2.60"}, "to_the_nearest_other_copy_Å": "2.67 to 3.12", "mean_bader_charge_e": -1.46, "work_function_eV": 3.41, "largest_move_of_a_slab_atom_Å": 1.58, "the_last_copy_is_bonded": "N to 2 Si", "the_last_copy's_wavenumbers_cm-1": "227 426 503 640 938 3407", "structure_Å": "N 9.22 9.04 -0.10; H 8.89 8.78 0.83; N 7.93 5.75 0.59; H 7.55 5.59 1.53; N -0.43 10.32 1.13; H -0.17 11.21 1.57; N 0.36 7.80 0.72; H -0.04 7.49 1.62; N 2.13 5.57 0.54; H 1.81 5.45 1.50; N 0.94 0.57 -0.10; H 0.89 1.11 0.77; N 7.01 11.14 0.88; H 6.45 11.65 1.58; N 6.20 3.17 0.71; H 6.20 3.64 1.62; N 2.21 10.62 0.72; H 2.41 11.11 1.61; N 4.73 9.44 0.55; H 4.47 9.18 1.51; N 3.41 2.12 -0.21; H 3.03 1.90 0.72; N 10.66 4.91 1.58; H 10.34 4.60 2.50"}}, {"copies": 15, "per_nm²": 11.0, "mean_of_all_copies_eV": {"rev-vdW-DF2": -0.5, "r²SCAN+rVV10": -0.5, "optB88-vdW": -0.58, "RPBE": 0.03}, "in_rev-vdW-DF2": {"copies_by_their_bonds": {"N to 2 Si and 1 Ti": 9, "N to 1 Si and 3 Ti": 3, "N to 2 Si": 2, "N to 1 Si and 1 Ti": 1}, "bonds_to_the_slab_Å": {"N–Si": "1.70 to 1.95", "N–Ti": "2.10 to 2.54"}, "to_the_nearest_other_copy_Å": "2.64 to 3.00", "mean_bader_charge_e": -1.48, "work_function_eV": 2.84, "largest_move_of_a_slab_atom_Å": 1.4, "the_last_copy_is_bonded": "N to 2 Si and 1 Ti", "the_last_copy's_wavenumbers_cm-1": "306 485 641 741 1131 3174", "structure_Å": "N 1.78 5.43 0.69; H 1.49 4.91 1.53; N -0.91 6.84 0.82; H -0.89 7.30 1.74; N 2.20 10.71 0.64; H 2.43 11.07 1.58; N -0.67 9.95 0.77; H -0.91 9.68 1.73; N 4.25 4.36 1.35; H 4.37 4.23 2.35; N 6.20 5.80 -0.36; H 5.91 5.43 0.56; N 10.06 -0.48 0.95; H 9.25 0.09 1.23; N 7.06 8.05 1.28; H 7.16 7.88 2.28; N 5.62 2.03 0.72; H 5.35 1.75 1.67; N 0.63 0.74 0.82; H 0.07 0.40 1.62; N 8.87 9.72 -0.42; H 8.66 9.37 0.54; N 3.14 2.16 -0.34; H 2.76 1.80 0.55; N 8.41 3.15 0.72; H 8.63 3.56 1.64; N 4.56 9.29 0.52; H 4.12 9.05 1.41; N 1.44 8.03 0.22; H 2.36 7.86 0.65"}}, {"copies": 18, "per_nm²": 13.2, "mean_of_all_copies_eV": {"rev-vdW-DF2": -0.51, "r²SCAN+rVV10": -0.53, "optB88-vdW": -0.6, "RPBE": 0.03}, "in_rev-vdW-DF2": {"copies_by_their_bonds": {"N to 2 Si and 1 Ti": 10, "N to 2 Si": 5, "N to 1 Si and 3 Ti": 3}, "bonds_to_the_slab_Å": {"N–Si": "1.72 to 1.85", "N–Ti": "2.15 to 2.39"}, "to_the_nearest_other_copy_Å": "2.55 to 2.77", "mean_bader_charge_e": -1.51, "work_function_eV": 2.78, "largest_move_of_a_slab_atom_Å": 1.51, "the_last_copy_is_bonded": "N to 2 Si", "the_last_copy's_wavenumbers_cm-1": "216 407 572 599 982 3329", "structure_Å": "N 3.15 2.09 -0.43; H 2.88 1.72 0.50; N 6.11 5.96 -0.40; H 5.83 5.56 0.52; N -1.35 4.48 1.46; H -0.36 4.26 1.61; N 1.65 8.30 1.52; H 1.28 8.22 2.47; N 5.73 -0.55 0.67; H 5.95 -0.08 1.55; N 0.83 0.48 0.96; H 0.52 0.24 1.91; N 7.15 8.18 1.31; H 7.19 8.02 2.32; N 8.20 3.30 0.81; H 8.11 3.69 1.75; N -0.20 10.43 0.93; H -0.31 10.74 1.90; N 10.61 1.82 0.44; H 10.44 1.52 1.41; N 4.76 9.36 0.51; H 4.31 9.06 1.38; N -0.74 7.29 0.82; H -0.90 7.84 1.66; N 8.57 5.99 0.63; H 8.32 5.73 1.60; N 7.94 0.64 0.16; H 8.89 0.55 0.55; N 9.21 9.57 -0.42; H 8.92 9.22 0.52; N 1.66 5.64 0.49; H 1.46 5.27 1.44; N 5.53 2.16 0.72; H 5.35 1.94 1.71; N 4.00 4.42 1.19; H 3.91 4.27 2.20"}}, {"copies": 21, "per_nm²": 15.4, "mean_of_all_copies_eV": {"rev-vdW-DF2": -0.48, "r²SCAN+rVV10": -0.52, "optB88-vdW": -0.56, "RPBE": 0.07}, "in_rev-vdW-DF2": {"copies_by_their_bonds": {"N to 2 Si and 1 Ti": 11, "N to 2 Si": 4, "N to 1 Si and 3 Ti": 3, "N to 1 Si and 1 Ti": 3}, "bonds_to_the_slab_Å": {"N–Si": "1.68 to 1.85", "N–Ti": "2.14 to 2.48"}, "to_the_nearest_other_copy_Å": "2.53 to 2.70", "mean_bader_charge_e": -1.49, "work_function_eV": 2.96, "largest_move_of_a_slab_atom_Å": 1.54, "the_last_copy_is_bonded": "N to 2 Si and 1 Ti", "the_last_copy's_wavenumbers_cm-1": "393 599 724 775 1101 3254", "structure_Å": "N 9.07 9.66 -0.42; H 8.83 9.30 0.52; N 3.27 2.03 -0.42; H 3.02 1.65 0.52; N 6.14 5.84 -0.42; H 5.89 5.47 0.52; N 7.01 8.02 1.38; H 7.29 7.94 2.36; N 1.24 0.39 1.33; H 1.55 0.34 2.30; N 4.08 4.21 1.35; H 4.37 4.16 2.33; N -0.35 9.87 0.66; H -0.59 9.61 1.63; N 5.69 2.18 0.74; H 5.50 1.93 1.72; N 8.54 5.94 0.68; H 8.35 5.66 1.65; N 8.47 3.25 0.69; H 8.59 3.63 1.64; N 11.22 7.14 0.77; H 11.22 7.52 1.72; N 2.38 10.93 0.70; H 2.55 11.35 1.62; N 1.58 8.27 1.47; H 2.57 8.02 1.66; N 8.01 0.62 0.20; H 8.86 0.38 0.77; N 10.90 4.49 0.25; H 11.76 4.23 0.80; N 7.00 10.88 1.11; H 7.84 10.94 1.70; N 1.22 3.25 1.09; H 2.04 3.27 1.70; N 4.12 7.06 1.12; H 4.98 7.06 1.67; N 4.73 9.42 0.44; H 4.28 9.07 1.29; N 10.83 1.79 0.38; H 10.41 1.47 1.27; N 1.79 5.65 0.44; H 1.42 5.26 1.33"}}, {"copies": 22, "per_nm²": 16.1, "mean_of_all_copies_eV": {"rev-vdW-DF2": -0.47, "r²SCAN+rVV10": -0.51, "optB88-vdW": -0.56, "RPBE": 0.08}, "in_rev-vdW-DF2": {"copies_by_their_bonds": {"N to 2 Si and 1 Ti": 10, "N to 2 Si": 5, "N to 1 Si and 3 Ti": 3, "N to 1 Si and 1 Ti": 3, "H to 1 Ti; N to 2 Si and 2 Ti": 1}, "bonds_to_the_slab_Å": {"H–Ti": "2.06", "N–Si": "1.69 to 2.25", "N–Ti": "2.04 to 2.49"}, "to_the_nearest_other_copy_Å": "2.55 to 2.74", "mean_bader_charge_e": -1.48, "work_function_eV": 2.94, "largest_move_of_a_slab_atom_Å": 1.43, "the_last_copy_is_bonded": "N to 2 Si and 1 Ti", "the_last_copy's_wavenumbers_cm-1": "356 646 656 715 955 3436", "structure_Å": "N 4.05 4.30 1.28; H 4.25 4.23 2.29; N 3.22 2.05 -0.42; H 2.95 1.69 0.52; N 8.41 3.17 0.67; H 8.53 3.52 1.63; N 7.75 0.45 0.13; H 8.77 0.20 0.39; N 6.08 5.85 -0.42; H 5.82 5.46 0.51; N 1.15 3.24 1.06; H 1.94 3.23 1.70; N 8.43 5.93 0.69; H 8.25 5.60 1.64; N 4.61 9.89 2.04; H 4.12 9.16 2.55; N 1.12 0.37 1.28; H 1.16 0.20 2.28; N 3.21 9.28 -0.31; H 3.34 8.47 0.40; N 10.74 1.75 0.37; H 10.32 1.52 1.29; N -0.59 9.76 0.71; H -0.90 9.50 1.65; N 4.06 7.16 1.04; H 4.85 7.09 1.69; N 1.74 5.65 0.44; H 1.43 5.20 1.31; N 6.82 10.72 0.76; H 7.10 11.13 1.67; N 1.35 8.23 1.58; H 2.32 8.02 1.87; N -1.10 4.44 0.22; H -0.24 4.22 0.78; N 6.89 7.92 1.61; H 7.46 7.86 2.46; N 8.95 9.65 -0.51; H 8.55 9.37 0.41; N -0.79 7.07 0.75; H -0.85 7.45 1.70; N 5.65 2.20 0.70; H 5.50 2.01 1.70; N 1.95 11.04 1.05; H 1.61 11.52 1.88"}}, {"copies": 23, "per_nm²": 16.9, "mean_of_all_copies_eV": {"rev-vdW-DF2": -0.26, "r²SCAN+rVV10": -0.29, "optB88-vdW": -0.35, "RPBE": 0.29}, "in_rev-vdW-DF2": {"copies_by_their_bonds": {"N to 2 Si and 1 Ti": 5, "N to 1 Si and 1 Ti": 5, "N to 2 Si": 4, "N to 1 Si and 3 Ti": 3, "N to 1 Si and 2 Ti": 3, "N to 1 Si": 2, "N to 2 Si and 2 Ti": 1}, "bonds_to_the_slab_Å": {"N–Si": "1.65 to 1.90", "N–Ti": "1.96 to 2.43"}, "to_the_nearest_other_copy_Å": "2.49 to 2.88", "mean_bader_charge_e": -1.41, "work_function_eV": 3.89, "largest_move_of_a_slab_atom_Å": 1.41, "the_last_copy_is_bonded": "N to 2 Si", "the_last_copy's_wavenumbers_cm-1": "279 456 588 818 1079 3393", "structure_Å": "N -0.81 9.42 0.64; H -1.17 9.20 1.57; N 8.82 9.77 -0.51; H 8.47 9.43 0.40; N 2.20 5.56 0.47; H 1.87 5.12 1.35; N 1.42 0.30 1.38; H 1.77 0.03 2.30; N 4.50 7.18 0.89; H 4.43 7.80 1.71; N 1.94 3.18 1.40; H 2.86 3.05 1.82; N 7.13 0.32 -0.07; H 7.36 -0.20 0.81; N 9.40 4.28 1.06; H 8.90 3.68 1.79; N 8.10 2.08 2.09; H 7.71 1.75 2.98; N 10.29 -0.16 0.92; H 10.12 0.61 1.58; N 1.40 10.95 1.01; H 2.00 11.11 1.83; N 9.42 1.99 -0.56; H 9.20 1.57 0.38; N -0.33 6.23 -0.27; H -0.56 5.86 0.66; N 3.35 1.97 -0.53; H 3.13 1.53 0.39; N 7.23 5.62 0.37; H 6.54 5.29 1.07; N 4.64 4.39 1.25; H 4.78 4.29 2.26; N 5.43 1.95 0.85; H 5.00 1.73 1.76; N 3.26 9.12 -0.29; H 3.27 9.22 0.74; N 6.48 8.69 0.08; H 6.76 7.88 0.67; N 4.84 9.71 2.22; H 4.76 10.39 2.99; N 9.42 7.37 1.06; H 10.16 7.34 1.77; N 1.24 7.93 1.42; H 2.04 7.83 2.05; N 11.29 2.50 1.28; H 11.27 3.03 2.15"}}], "denser_layers": "The search stopped once further copies bound over 3.5 eV more weakly than a lone one on PET-MAD. Beyond 22 in the cell further copies bind over 3.5 eV more weakly than a lone one in rev-vdW-DF2, so those rows are forced packings. A real layer may saturate well before that, or take up more by rebuilding the face further.", "unevenness": "In rev-vdW-DF2 these counts lie above patches of a thinner and a denser layer: 9 (0.20 eV a cell), 12 (0.27 eV a cell). Either the copies gather into islands, or the denser layer rebuilds the face, or the cell or the search missed a lower arrangement.", "doubts": ["Some of these results are doubtful; see the notes after them."], "notes_on_the_results": {"doubts": ["With 3, 6, 12, 15, 18, 21, 22, 23 in the cell, atoms of the slab move by up to 1.6 Å, which the listed structures don't show. So those energies include a lifting of atoms or a rebuilding of the face, which wasn't searched for itself. They can lie several eV a cell above the lowest, so no further copy's energy is listed between such a row and the next."]}, "run_times": ["a search for a fragment's layers with the learned potential PET-MAD (120 atoms): 3,216 s on 16 vCPUs (AMD EPYC).", "anneals by molecular dynamics, and relaxations with a learned potential, and not DFT, 10 runs (74 to 118 atoms): 66 to 192 s each on one shared H100.", "relaxations with a learned potential, and not DFT, 10 runs (74 to 118 atoms): 1 to 4 s each on one shared H100.", "rev-vdW-DF2 relaxation of a slab in our DFT code, 39 runs (72 to 118 atoms): 25 to 347 s each on 16 vCPUs (AMD EPYC).", "rev-vdW-DF2 single point on a slab in our DFT code, with a search for lower electronic states, 12 runs (72 to 118 atoms): 15 to 324 s each on 16 vCPUs (AMD EPYC).", "r²SCAN+rVV10 single point on a slab in our DFT code, with a search for lower electronic states, 11 runs (72 to 118 atoms): 68 to 183 s each on 16 vCPUs (AMD EPYC).", "optB88-vdW single point on a slab in our DFT code, with a search for lower electronic states, 11 runs (72 to 118 atoms): 23 to 76 s each on 16 vCPUs (AMD EPYC).", "RPBE single point on a slab in our DFT code, with a search for lower electronic states, 11 runs (72 to 118 atoms): 31 to 58 s each on 16 vCPUs (AMD EPYC).", "rev-vdW-DF2 force constants of an adsorbate by finite differences in our DFT code, 10 runs (74 to 118 atoms): 155 to 233 s each on 16 vCPUs (AMD EPYC)."]}